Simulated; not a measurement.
{"formula": "Mn2VSe4", "space_group": "C2/m", "property": "orbital make-up of the electronic states", "method": {"name": "r²SCAN, with Löwdin's projections of the states", "program": "our DFT code", "known_error": "In our tests on 61 crystals, our DFT code and VASP agreed within 0.05 eV on a centre and 1 point on a share nine times in ten, but another choice of orbitals often changes a share by 10 to 60% of itself, and typically moves a centre by 0.1 eV, or by 0.3 for an early metal's d and 0.7 for a metal's p."}, "notes": ["Our DFT code projects the states on free atoms' orbitals, made orthogonal by Löwdin's method, and our own script averages over energy, so counts and shares are approximate.", "A shell's centre is the mean energy of the middle 80% of its filled states, over all its element's atoms, and its marks are the means around their 10% and 90% points. Its count includes its share of the bonds, so a formally empty shell has one too.", "Energies are from the Fermi level, and states are counted down to −12 eV, or −17 for V 3d and Se 4p. A shell may have gaps between its marks, so its centre is a mean and needn't be a level. Weight in a distant band can pull a mark far out, and the centre too.", "Densities of states are of both spins, and are converged to about 5%, except beside narrow peaks and in dips. Those at the Fermi level are averaged over about 0.1 eV, so beside a steep edge they take in its tail.", "The rest of the states lies in shells that aren't named, such as most elements' outer s, or in no orbital, as between the atoms. Most metals' empty p shells aren't projected on, so their neighbours' counts and shares take in part of that weight.", "These states are calculated without spin–orbit coupling, which would split Se 4p.", "The remaining notes are on the crystal's structure and ground state.", "Without a U, r²SCAN can turn an insulating sulfide or selenide with moments into a metal, as r²SCAN did GaV₄S₈ in our tests, though most such metals had no gap in HSE06 either.", "r²SCAN can give a metal moments that are too large, or that the real one lacks, and can choose the wrong order."], "values": {"filled_shells": {"Mn 3d": {"electrons_per_atom": 5.3, "centre_eV": -3.62, "lower_mark_eV": -4.8, "upper_mark_eV": -1.9}, "V 3d": {"electrons_per_atom": 3.7, "centre_eV": -1.83, "lower_mark_eV": -4.8, "upper_mark_eV": -0.4}, "Se 4p": {"electrons_per_atom": 4.8, "centre_eV": -3.42, "lower_mark_eV": -5.4, "upper_mark_eV": -1.3}}, "states_at_the_fermi_level_per_eV_per_atom": 0.4, "mean_states_per_eV_per_atom_in_ranges_from_the_fermi_level": {"−1.5 to 0 eV": 0.46, "−0.3 to 0 eV": 0.38, "0 to 0.3 eV": 0.42, "0 to 1.5 eV": 0.37}, "shares_at_the_fermi_level_percent": {"Se 4p": 51, "V 3d": 32, "Mn 3d": 14, "the rest": 3}, "states_at_the_fermi_level_per_eV_per_atom_of_its_element": {"Mn 3d": 0.2, "V 3d": 0.88, "Se 4p": 0.35}}, "structure": {"cell": {"a": 13.185, "b": 3.768, "c": 6.48, "beta": 117.35}, "sites": [["Mn", "4i", 0.268, 0, 0.289], ["V", "2a", 0, 0, 0], ["Se", "4i", 0.1136, 0, 0.4404], ["Se", "4i", 0.3683, 0, 0.0218]], "relaxed_in": "r²SCAN", "starting_structure": "a calculated one from the Alexandria database"}, "ground_state": {"method": "r²SCAN", "program": "our DFT code", "energy_above_hull_meV_per_atom": 33, "magnetic_order": "ferromagnetic"}, "notes_on_the_results": {"notes": ["Within 1.5 eV of the Fermi level the density of states, per eV and atom and averaged over about 0.1 eV, is highest (0.66) at the upper end of that range. Within 1.5 eV of the Fermi level it is lowest (0.16) at +0.80 eV."]}, "run_times": {"this_property": ["Our DFT code, r²SCAN single point with density of states (7 atoms, 600 k-points, 3,888-point k-mesh for the density of states, spin-polarised): 1.8 min on 16 vCPUs (AMD EPYC)."]}}